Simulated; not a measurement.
{"formula": "BaFeSn2F8", "space_group": "P-1", "property": "refractive index and optical absorption", "method": {"name": "r²SCAN+U by independent particles, moved to HSE06's gap, without excitons, local fields, phonons or spin–orbit coupling", "program": "dft", "known_error": "We have no test on magnets, and in our tests on 54 other crystals with direct gaps over 1.2 eV, it missed the refractive index measured below the gap by 3% on average."}, "notes": ["Those differ slightly, which adds to the error of any difference between the runs, and can by itself fail a check.", "In a magnet one shift for all transitions is crude, and those within an ion's own shell, which colour many such crystals, are missing.", "The onsets share the error of HSE06's gap. In our tests on 44 magnetic insulators of 3d metals, HSE06 missed the measured gap, mostly an edge of absorption, by 0.7 eV on average, and was usually too wide.", "The remaining notes are on the crystal's structure and ground state.", "In our tests on five chlorides and bromides, the gap in r²SCAN with a U was up to 1.5 eV too narrow. We have tested no fluoride, whose gap may be several eV too narrow.", "r²SCAN+U can choose the wrong magnetic order, or give one to a crystal that really has none."], "caution": "The crystal's structure or ground state is in some doubt; see the notes after the results.", "structure": {"cell": {"a": 4.797, "b": 5.232, "c": 7.884, "alpha": 90.58, "beta": 98.59, "gamma": 89.96}, "sites": [["Ba", "1a", 0, 0, 0], ["Fe", "1b", 0, 0, 0.5], ["Sn", "2i", 0.4357, 0.5241, 0.2642], ["F", "2i", 0.1882, 0.2357, 0.7153], ["F", "2i", 0.186, 0.1522, 0.3196], ["F", "2i", 0.3034, 0.6743, 0.5466], ["F", "2i", 0.435, 0.7513, 0.9097]], "relaxed_in": "r²SCAN+U (U = 2.5 eV on Fe)", "starting_structure": "a calculated one from the Alexandria database"}, "values": {"refractive_index_at_long_wavelengths": 1.73, "electronic_permittivity": 3.0, "refractive_index_at_589_nm": 1.77, "refractive_index_at_589_nm_by_polarisation": {"at 35° from a": 1.74, "at 29° from b": 1.77, "at 34° from c": 1.81}, "birefringence_at_long_wavelengths": 0.058, "birefringence_at_589_nm": 0.076, "abbe_number": 24, "onset_of_direct_absorption_at_1_per_μm_eV": 4.1, "onset_above_band_gap_eV": 0.69, "onset_of_direct_absorption_at_10_per_μm_eV": 4.55, "direct_absorption_at_589_nm_per_μm": 0, "efficiency_of_an_ideal_solar_cell_0.5_μm_thick_by_direct_absorption_percent": 0.2}, "ground_state": {"method": "r²SCAN+U", "program": "dft", "energy_above_hull_meV_per_atom": 79, "magnetic_order": "ferromagnetic", "kind_of_order_is_decided_in_this_method": false}, "notes_on_the_results": {"notes": ["Every transition is moved up by 0.48 eV, which makes the least direct gap 3.45 eV, as in HSE06. The band gap in HSE06 is 3.41 eV, and without phonons nothing is absorbed between the two.", "The transition across r²SCAN+U's least direct gap, at Γ, is forbidden or nearly so: its Kane energy 2|p|²/m is under 0.01 eV. The first transition at that point whose mean Kane energy is 1 eV or more lies 1.10 eV higher.", "Direct absorption that is under 1 per μm, but can still matter in a thick piece, begins at the least direct gap of 3.45 eV.", "Some polarisation reaches 1 per μm at 4.06 eV, and at 4.66 eV all of them do, a spread of 0.60 eV. The first polarisation lies at 49° from a and the last at 7° from b, 87° apart.", "Up to 10 eV, the mean ε₂, smoothed, has a peak of 3.1 at 6.2 eV.", "The remaining notes are on the crystal's structure and ground state.", "The magnetic order is undecided, since the lowest states are too close to rank with confidence.", "The gap depends on the order: in r²SCAN+U and on the same k-points, another state, with opposed spins and no net moment, has a gap that is 0.07 eV wider."]}, "run_times": {"this_property": ["HSE06 single point with band energies (12 atoms, 40 k-points, bands at 7 k-points, spin-polarised): 65 s on 16 vCPUs (AMD EPYC).", "PBEsol+U single point, 2 runs (12 atoms, 12 k-points, spin-polarised): 13 to 15 s each on 4 vCPUs (Intel Xeon).", "PBEsol+U search for the lowest filling of the orbitals (12 atoms, 12 k-points, spin-polarised, light settings): 19 s on 4 vCPUs (Intel Xeon).", "HSE06 single point with band energies (12 atoms, 40 k-points, bands at 7 k-points, spin-polarised): 6.6 min on 16 vCPUs (AMD EPYC).", "r²SCAN+U single point with independent-particle optics, 2 runs (12 atoms, 192 k-points, spin-polarised): 65 s (1 k-point for the optics, 31 empty bands) and 16 min (51 empty bands) on 16 vCPUs (AMD EPYC).", "Together these used 6.6 vCPU-hours."]}}